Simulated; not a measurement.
{"formula": "FrGa(SO4)2", "space_group": "P-3", "property": "electric field gradients and quadrupole couplings", "method": {"name": "r²SCAN", "program": "dft", "known_error": "In our tests on 74 crystals, 83 quadrupole couplings of various elements lay typically 10% from the measured ones, and within 25% four times in five, though small ones can be far off."}, "notes": ["The gradients are for atoms at rest. Vzz is the tensor's principal value of largest size. A coupling is the size of eQVzz/h, for the isotope's tabulated quadrupole moment Q (Stone, IAEA, INDC(NDS)-0833, 2021). A site's number counts its element's sites in the structure's order.", "We haven't compared a gradient at Fr with measurement, so the known error doesn't cover it.", "The values leave out spin–orbit coupling.", "The remaining notes are on the crystal's structure and ground state.", "Rough estimates, from structures that learned potentials relaxed, put some other structures of this formula higher, and DFT didn't calculate them.", "Nearly all the compounds of Fr from which the hull is built are copies of like elements' compounds, so a missing competing phase is likelier than usual.", "The gap in r²SCAN is typically 20 to 30% too narrow, by our tests."], "structure": {"cell": {"a": 4.821, "c": 9.147}, "sites": [["Fr", "1a", 0, 0, 0], ["Ga", "1b", 0, 0, 0.5], ["S", "2d", "1/3", "2/3", 0.3198], ["O", "2d", "1/3", "2/3", 0.1609], ["O", "6g", 0.0666, 0.3563, 0.3736]], "relaxed_in": "r²SCAN", "starting_structure": "a guess, made by putting other elements into another crystal's structure, with its cell estimated from like compounds, by learned potentials and a fit to DFT's volumes"}, "values": {"sites": {"Fr": {"Vzz_1e21_V_per_m2": 4.96, "asymmetry": 0.0}, "Ga": {"Vzz_1e21_V_per_m2": 0.016, "asymmetry": 0.0, "Vzz_axis": "along c", "isotope": "69Ga", "quadrupole_coupling_size_MHz": 0.066, "highest_NQR_line_MHz": 0.033}, "S": {"Vzz_1e21_V_per_m2": -3.0, "asymmetry": 0.0, "isotope": "33S", "quadrupole_coupling_size_MHz": 5.03, "highest_NQR_line_MHz": 2.52}, "O1": {"Vzz_1e21_V_per_m2": 13.1, "asymmetry": 0.0, "isotope": "17O", "quadrupole_coupling_size_MHz": 8.08, "highest_NQR_line_MHz": 2.42}, "O2": {"Vzz_1e21_V_per_m2": 15.3, "asymmetry": 0.23, "isotope": "17O", "quadrupole_coupling_size_MHz": 9.44, "highest_NQR_line_MHz": 2.8}}}, "ground_state": {"method": "r²SCAN", "program": "dft", "energy_above_hull_meV_per_atom": 0, "magnetic_order": "none"}, "notes_on_the_results": {"notes": ["By Löwdin's projections, Ga's p orbital along the axis of Vzz holds 0.42 electrons, and the two across it 0.41 each on average. These counts move charge from anions to cations, so they compare only between sites with like neighbours, and to about 0.03 electron. In our tests an imbalance of under 0.2 electron followed the gradient poorly."]}, "run_times": {"this_property": ["r²SCAN single point with electric field gradients (12 atoms, 243 k-points): 22 s on 4 vCPUs (Intel Xeon).", "r²SCAN single point (12 atoms, 243 k-points): 31 s on 4 vCPUs (Intel Xeon).", "Together these used 3.5 vCPU-minutes."]}}